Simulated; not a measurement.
{"step": "SiF3CH3* → SiF2CH3* + F*", "face": "δ-Ni₂Si(100)", "about": "Part of a network of reactions for the thermal atomic layer deposition of Ni2Si on itself. The slab was cut from the crystal at rev-vdW-DF2's lattice (a = 5.016, b = 3.715, c = 7.040 Å), and is 6.9 Å thick, with its lowest 44% of atoms held and Ni outermost. In rev-vdW-DF2 it had the lowest surface energy, by only 1 to 3%, of 57 endings of 9 low-index faces that aren't polar, each in its smallest cell, at chemical potentials midway between those of the film's equilibria with its two neighbouring solids. In rev-vdW-DF2's tests of this slab with Cl, CO and an adatom, a finer k-mesh than the energies' moved an energy of adsorption by up to 0.007 eV (0.5%), a wider cell (where the site was the same) by 0.009 eV (0.7%), and more held layers by 0.07 eV (5.0%), where the percentages are of those energies' mean size. The film is taken to be this form of the crystal, though it may grow in another, or be amorphous.", "method": "Plane-wave PAW DFT in our DFT code. rev-vdW-DF2 made the structures and vibrations, from starts that learned potentials proposed, and r²SCAN+rVV10, optB88-vdW and RPBE are single points on those structures. optB88-vdW is close kin to rev-vdW-DF2, so their agreement shows little, and RPBE has no dispersion, so it binds large fragments too weakly. A star marks what is adsorbed. Each fragment is alone in its cell on a clean face, where a film that grows is crowded and rough. Energies are electronic, with no zero-point energy unless they say so. The slab is Ni48Si24, with its lowest 32 atoms held, in a cell of 1.05 nm² by 25 Å, with a dipole correction. Its k-mesh is 2×2 shifted for structures and 3×3 for energies, which are extrapolated from a Gaussian smearing of 0.2 eV. Each energy had a search for lower electronic states. rev-vdW-DF2's also tested for a magnet, and the other methods have spin only where it found one. Wavenumbers are with the slab held still, so by the reduced mass the stretch of a bond to one of its atoms is too low, by up to about half where that atom is much the lighter. Reactants and products are each at their lowest found, and apart, from runs that aren't among those timed here. For a metal complex that any cycle doses, a whole silane, H2, O2, O3 and N2O, that is only among the forms in which it lands from the gas. Free molecules and solids were relaxed in rev-vdW-DF2 too, in cells and meshes of their own, and each method has one cutoff for them and the slab. Atoms count as bonded within 1.22 times the sum of their covalent radii plus 0.1 Å, and hollows of different stacking aren't told apart.", "search": "The learned potential PET-MAD began 18 scans and 40 guesses with the bonds half made, and refined the lowest, which it also tried at 24 other places. Another learned potential climbed from 32 copies of the lowest tops. DFT tried 4 of the lowest paths, and a lower one may exist. Moves between sites and conformers are taken to be faster than the step. One calculator jumped between all these structures, which is the likely cause of any warning on its trajectory's energy.", "known_errors": ["Against 15 barriers of small molecules on Ru, Rh, Ir and NiAl, derived from measurements (three are those of functionals that match molecular beams, one of them RPBE), the mean absolute error was 0.41 eV (46% of the mean size) in rev-vdW-DF2, 0.50 (55%) in r²SCAN+rVV10, 0.35 (39%) in optB88-vdW and 0.16 (18%) in RPBE. On average rev-vdW-DF2 put the 7 from the gas 0.56 eV (77%) too low, the 5 splittings on the surface 0.29 eV (31%) too low and the 3 recombinations 0.28 eV (22%) too high. In rev-vdW-DF2, 29 differences between them of over 0.2 eV (0.87 on average) were 58% off, and 86% had the right sign. So rev-vdW-DF2 missed our pass mark (0.2 eV and 25%, with differences under 50% off and 85% right in sign). RPBE met it. Trends between faces are barely tested. No measured case had a halogen, a precursor or a large ligand, or was on Mo or a silicide.", "A random 162 steps were searched again on PET-MAD alone, about three times as hard and from another seed. In rev-vdW-DF2 its top was over 0.1 eV lower (about 14% of a typical barrier) in 24, and that much higher in 11. Only 10 of the lower ones were converged saddles that lead to the products, and those were at most 0.5 eV lower.", "As a test of the program alone, VASP made r²SCAN+rVV10 single points on the same structures for 1099 steps of smaller fragments without spin. Its barriers differed from our DFT code's by a mean 0.004 eV (0.6% of their mean size), and by at most 0.03."], "outcome": "The top is a saddle that was converged on DFT's forces, with a negative curvature along its mode. DFT relaxations from its two sides gave the structures before and after it. Those could stop at 0.05 eV/Å, so either may be a shelf and no true minimum. The saddle's mode hardly changes the reacting Si–F distance, so it's mainly another motion, such as a turn, a slide or an approach to the slab.", "top_above_the_reactants_eV": {"rev-vdW-DF2": 1.06, "r²SCAN+rVV10": 1.15, "optB88-vdW": 1.1, "RPBE": 1.24, "range": "0.18 eV, 16% of their mean size (0.09 eV without RPBE)"}, "top_above_the_free_molecule_eV": {"rev-vdW-DF2": 0.64, "r²SCAN+rVV10": 0.54, "optB88-vdW": 0.59, "RPBE": 1.39, "range": "0.85 eV, 108% of their mean size (0.10 eV without RPBE)", "signs": "agree"}, "reaction_energy_eV": {"rev-vdW-DF2": 0.12, "r²SCAN+rVV10": 0.12, "optB88-vdW": 0.21, "RPBE": 0.31, "range": "0.19 eV, 100% of their mean size (0.09 eV without RPBE)", "signs": "agree"}, "rates": {"about": "By transition-state theory, at kT/h over the highest in free energy of the top and the two sides, with no tunnelling, diffusion or count of equivalent paths. Where two fragments meet, a constant is per site, and is to be multiplied by both coverages. The adsorbate's atoms vibrate harmonically on a rigid slab, with imaginary modes and those under 50 cm⁻¹ raised to that, which understates the entropy of what is loosely bound.", "°C": [200, 300, 400], "forward": {"rev-vdW-DF2_zero_point_change_to_the_top_eV": -0.04, "rev-vdW-DF2_prefactor_over_the_top_at_300_°C_per_s": "1.0e+12", "log10_rate_constant_per_s": {"rev-vdW-DF2": [1.1, 3.0, 4.4], "r²SCAN+rVV10": [0.1, 2.2, 3.7], "optB88-vdW": [0.6, 2.6, 4.1], "RPBE": [-0.9, 1.4, 3.0], "range": [2.0, 1.6, 1.4], "range_without_RPBE": [1.0, 0.8, 0.7]}}, "backward": {"rev-vdW-DF2_zero_point_change_to_the_top_eV": 0.01, "rev-vdW-DF2_prefactor_over_the_top_at_300_°C_per_s": "4.0e+12", "log10_rate_constant_per_s": {"rev-vdW-DF2": [2.4, 4.2, 5.5], "r²SCAN+rVV10": [1.5, 3.5, 4.8], "optB88-vdW": [2.9, 4.6, 5.8], "RPBE": [2.5, 4.3, 5.5], "range": [1.4, 1.1, 1.0], "range_without_RPBE": [1.4, 1.1, 1.0]}}, "from_the_gas": {"about": "Of an ideal gas that is trapped at every collision, and then either leaves or takes this step, on 15 sites a nm².", "collisions_per_site_and_s_at_10_Pa": [8100.0, 7300.0, 6800.0], "log10_chance_per_collision": {"rev-vdW-DF2": [-10.7, -9.4, -8.4], "r²SCAN+rVV10": [-9.7, -8.6, -7.7], "optB88-vdW": [-10.3, -9.0, -8.1], "RPBE": [-18.8, -16.0, -14.1], "range": [9.1, 7.4, 6.4], "range_without_RPBE": [1.0, 0.8, 0.7]}}}, "in_rev-vdW-DF2": {"apart": {"SiF3CH3*": "no bond to the slab", "SiF2CH3*": "C to 1 Ni; Si to 2 Ni", "F*": "F to 1 Si"}, "along_the_path": {"before": {"eV_against_the_top_on_the_structures_mesh": -0.97, "parting_Si5–F7_Å": 1.59, "bonded": "no bond to the slab"}, "top": {"eV_against_the_top_on_the_structures_mesh": 0.0, "parting_Si5–F7_Å": 1.73, "bonded": "Si to 1 Ni; F to 1 Ni"}, "after": {"eV_against_the_top_on_the_structures_mesh": -0.79, "parting_Si5–F7_Å": 3.08, "bonded": "Si to 2 Ni; F to 1 Si; F to 1 Ni"}}, "at_the_top": {"bonds_to_the_slab_Å": {"Si5–Ni(s)": [2.48], "F8–Ni(s)": [1.99]}, "own_bonds_Å": {"C1–H2": 1.1, "C1–H3": 1.1, "C1–H4": 1.1, "C1–Si5": 1.87, "Si5–F6": 1.62, "Si5–F7": 1.73, "Si5–F8": 1.78}, "bader_charge_e": -0.41, "bader_charges_e": {"C1": -0.69, "H2": 0.02, "H3": 0.03, "H4": 0.03, "Si5": 2.71, "F6": -0.85, "F7": -0.84, "F8": -0.82}, "work_function_eV": {"clean": 4.95, "with_it": 5.37}, "d_band_centre_of_the_bonded_atoms_when_clean_eV": -1.48, "largest_move_of_a_slab_atom_Å": 0.21, "wavenumbers_cm-1": "17i 22 36 70 75 100 130 218 290 318 344 401 446 570 659 752 826 845 1232 1398 1407 2949 3018 3054", "structure_Å": "C1 0.00 0.00 2.95; H2 -0.14 0.93 2.38; H3 -0.98 -0.41 3.22; H4 0.55 0.25 3.87; Si5 1.04 -1.21 1.97; F6 2.06 -2.18 2.76; F7 2.30 -0.07 1.65; F8 -0.19 -2.50 2.02; Ni(s) 1.24 -0.99 -0.49; Ni(s) -0.46 -2.77 0.07"}}, "notes": ["SiF3CH3* is taken as it lands from the gas, with no full bond from its Si to the slab. A form with one may be much lower, and may be the one in which it lands on another face.", "In RPBE the reactant lies above the free molecule at this structure, so that method's rates here mean little."], "run_times": ["a search for a fragment's poses with the learned potential PET-MAD (80 atoms): 394 s on 16 vCPUs (AMD EPYC).", "a search for a step's saddles with the learned potential PET-MAD (80 atoms): 2,959 s on 16 vCPUs (Intel Xeon).", "rev-vdW-DF2 search for a saddle and its ends in our DFT code, with the learned potential PET-MAD choosing the steps, 2 runs (80 atoms): 554 to 1,261 s each on 16 vCPUs (AMD EPYC).", "rev-vdW-DF2 relaxation of a slab in our DFT code (72 atoms): 23 s on 16 vCPUs (AMD EPYC).", "rev-vdW-DF2 single point on a slab in our DFT code, with a search for lower electronic states, 3 runs (72 to 80 atoms): 17 to 251 s each on 16 vCPUs (AMD EPYC).", "r²SCAN+rVV10 single point on a slab in our DFT code, with a search for lower electronic states, 2 runs (72 to 80 atoms): 100 to 161 s each on 16 vCPUs (AMD EPYC).", "optB88-vdW single point on a slab in our DFT code, with a search for lower electronic states, 2 runs (72 to 80 atoms): 37 to 71 s each on 16 vCPUs (AMD EPYC, Intel Xeon).", "RPBE single point on a slab in our DFT code, with a search for lower electronic states, 2 runs (72 to 80 atoms): 30 to 49 s each on 16 vCPUs (AMD EPYC).", "searches for saddles and their ends with a learned potential, and not DFT (80 atoms): 28 s on one shared H100.", "rev-vdW-DF2 force constants of an adsorbate by finite differences in our DFT code, 2 runs (80 atoms): 342 to 1,263 s each on 16 vCPUs (AMD EPYC, Intel Xeon)."]}